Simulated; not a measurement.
{"formula": "Ca3SiO4Cl2", "space_group": "P2_1/c", "property": "band gap", "method": {"name": "HSE06, without phonons or spin–orbit coupling, but for the values that name the coupling", "program": "dft"}, "notes": ["Coordinates of k are in the reciprocal axes of the conventional cell.", "The remaining notes are on the crystal's structure and ground state.", "A real form can lie above another if it is made at high pressure or temperature. DFT can also misrank two forms, as r²SCAN puts rutile above anatase, and hcp Co above bcc."], "caution": "The crystal's structure or ground state is in some doubt; see the notes after the results.", "structure": {"cell": {"a": 5.892, "b": 10.183, "c": 10.95, "beta": 90}, "sites": [["Ca", "4e", 0.0682, 0.2082, 0.1195], ["Ca", "4e", 0.2521, 0.554, 0.1188], ["Ca", "4e", 0.4317, 0.6141, 0.6242], ["Si", "4e", 0.4316, 0.7396, 0.3707], ["O", "4e", 0.266, 0.7256, 0.9857], ["O", "4e", 0.2653, 0.7151, 0.2547], ["O", "4e", 0.3887, 0.1481, 0.6717], ["O", "4e", 0.4218, 0.1114, 0.0855], ["Cl", "4e", 0.0484, 0.0543, 0.8553], ["Cl", "4e", 0.2252, 0.1043, 0.3994]], "relaxed_in": "r²SCAN", "starting_structure": "a measured one from the Crystallography Open Database"}, "values": {"band_gap_eV": 6.29, "gap_type": "direct", "valence_top_at": "Γ", "conduction_bottom_at": "Γ", "least_direct_gap_eV": 6.29, "band_gap_with_spin_orbit_eV": 6.28}, "ground_state": {"method": "r²SCAN", "program": "dft", "energy_above_hull_meV_per_atom": 9, "band_gap_eV": 5.45, "magnetic_order": "none"}, "notes_on_the_results": {"notes": ["The valence bands are as high at a point near k = (0.49, 0.31, 0), to within 0.01 eV.", "The gap with spin–orbit coupling is HSE06's, less the 0.01 eV that the coupling takes from the gap in r²SCAN on this structure.", "The remaining notes are on the crystal's structure and ground state.", "The crystal lies 9 meV per atom above another structure of this formula, a measured one (COD 2106044) in space group P2_1/c too but with its atoms arranged differently."], "on_the_method": {"known_error": "In our tests on 19 crystals other than halides to which it gave over 6 eV, HSE06 missed the measured gap, mostly an edge of absorption, by 0.65 eV on average, and was usually too narrow."}}, "run_times": {"this_property": ["HSE06 single point with band energies (40 atoms, 8 k-points, bands at 5 k-points): 26 s on 32 vCPUs (AMD EPYC).", "r²SCAN+SOC single point with band energies (40 atoms, 16 k-points, with a search for the band edges over many further k-points): 59 s on 16 vCPUs (AMD EPYC).", "Together these used 30 vCPU-minutes.", "Of these, the runs added for a study of the band edges with spin–orbit coupling (methods run: r²SCAN+SOC) used 16 vCPU-minutes.", "A calculation may also rest on runs that weren't added for it."]}}